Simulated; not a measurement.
{"formula": "AgTa2Se2S4", "space_group": "C2/m", "property": "magnetic ground state among collinear orders", "method": {"name": "r²SCAN+rVV10", "program": "dft", "known_error": "On metals with no moment on V to Ni or in an f shell in our tests, it told rightly whether a magnet has a net moment or is an antiferromagnet in 4 of 7, gave moments to 7 of 18 that have no magnetic order, and made weak magnets' moments several times too large. Its competing phases and elements may have used any of our builds. Put on one zero, their energies agreed within 0.13 meV per atom in nine of ten, but about one magnetic run in fifty ended in another state."}, "notes": ["The moments are spins alone, and a site's is that within a sphere whose radius is about 0.4 of its atom's shortest bond.", "A label such as S1 counts that element's sites, in the structure's order.", "The values leave out spin–orbit coupling."], "caution": "Some of these results are doubtful; see the notes after them.", "values": {"magnetic_order": "antiferromagnetic", "kind_of_order_is_decided_in_this_method": true, "net_moment_μB_per_formula_unit": 0.0, "site_moments_μB": {"Ag": [0.13, -0.13], "Se": [0.09, -0.09], "S1": [0.08, -0.08]}, "list_of_orders": [{"order": "the ground state's order (spins opposed in all of the Ag–Ag pairs at 3.29 Å)", "energy_meV_per_magnetic_atom": -12.8}, {"order": "parallel spins", "energy_meV_per_magnetic_atom": 0}]}, "structure": {"cell": {"a": 12.252, "b": 3.295, "c": 10.155, "beta": 112.91}, "sites": [["Ag", "2a", 0, 0, 0], ["Ta", "4i", 0.3117, 0, 0.6999], ["Se", "4i", 0.0116, 0, 0.2606], ["S", "4i", 0.2183, 0, 0.1352], ["S", "4i", 0.334, 0, 0.4543]], "relaxed_in": "r²SCAN+rVV10", "starting_structure": "a calculated one from the Open Quantum Materials Database"}, "ground_state": {"method": "r²SCAN+rVV10", "program": "dft", "energy_above_hull_meV_per_atom": 68}, "notes_on_the_results": {"notes": ["By their coarse meshes of k-points, the list's energies can be several meV off.", "Spins are opposed in all of the Ag–Ag pairs at 3.29 Å. Each spin is spread over several atoms or lies between them. The spin density's absolute value adds up to 0.72 μB per formula unit, and the moments within atomic spheres, without their signs, to 0.47. The state that counts as parallel spins has a net moment of 0.46 μB per formula unit. DFT often gives a metal weak moments that the real one lacks, so this one's may not be real.", "This is the lowest state found from 11 collinear starts. The list's distances and energies, per Ag, are from rougher runs with fewer k-points, on the structure relaxed from parallel spins. With the two compared states relaxed and with the full k-points, this state lies 14.5 meV per Ag below parallel spins. The list leaves out the starts that lost their opposed spins, or that were compared only on other k-points. On the structure relaxed from parallel spins, this order lies 13.8 meV per Ag below them with the full k-points, and 13.8 below them with a finer mesh."]}}